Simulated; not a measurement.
{"property": "adsorption energy", "adsorbate": "N2H4", "adsorbate_name": "hydrazine", "adsorbate_formula": "H4N2", "surface": "W(110), with half a layer of O in threefold hollows (2×1)", "series": ["Adsorption of N2H4 on metals with adsorbed O, changing the metal, with its usual cover of O"], "definition": "The energy of the slab with one adsorbate, less those of the relaxed clean slab and the free adsorbate, so that a negative one means binding. It has no zero-point, thermal or spin–orbit term.", "method": "Plane-wave PAW DFT, with a dipole correction and Gaussian smearing of 0.2 eV, extrapolated to none. r²SCAN+rVV10 relaxed the slabs at a cutoff of 570 eV with a Γ-centred 3×3 mesh. rev-vdW-DF2, vdW-DF2 and RPBE each relaxed the lowest structure and its references again, with no search of its own (so a looser form may be lower in it) and with the slab scaled to its own lattice, at 510 eV (570 for vdW-DF2). The free adsorbate is in a box, at Γ with 0.01 eV of smearing. The DFT code's cutoffs are the middle of a smooth edge, and its single points have its search for lower electronic states. The slab's runs have no spin.", "slab": "The slab was cut from the bulk crystal, with 4 atomic layers. The lowest 2 are held at the bulk's places. Its cell has 64 W and 8 O, and one adsorbate on one side, which is 0.88 per nm².", "search": "The learned potential PET-MAD with D3 and another learned potential proposed poses from 208 starts and 48 further moves. DFT took a few steps in 10 trials, and went on to relax 3. The search was for the whole molecule, and didn't look for its reactions, whose products may lie much lower. Starts were put in contact, so a barrier may lie between the gas and a structure here.", "known_errors": "This sort of face wasn't checked against measurements. On others r²SCAN+rVV10 mostly bound small adsorbates too strongly, with mean errors of 23% for atoms, radicals and CO on bare metals, 31% for other molecules there and 41% on bare conducting compounds. Against the RPA on its own structures, on Cu, Ru, Mo and TiN, r²SCAN+rVV10 bound molecules more strongly by 0.42 eV on average (44%, in 38 cases), and atoms and radicals by 0.45 eV (12%, in 17). rev-vdW-DF2 did so by 21% and 13%. In 70 random cases, two searches that were at least as thorough as this one differed by over 0.05 eV in five (by up to 1.2 eV, or about 50%), and in a sixth only one of them found a minimum with the molecule whole. So a lower structure is missed in a few per cent or more. In 25 cases, 1.3 to 2 times the area moved the energy by 0.02 eV on average (1%), and 0.19 at most. On ten metallic faces two more held layers moved CO's and O's energies by 0.06 eV on average (2%), and by 0.13 at most.", "adsorption_energy_eV": {"r²SCAN+rVV10": -1.68, "rev-vdW-DF2": -1.54, "vdW-DF2": -1.08, "RPBE": -0.61}, "agreement": "The 4 functionals agree on the sign. They span 1.07 eV, or 64% of r²SCAN+rVV10's value.", "log10_of_the_desorption_rate_per_s": {"about": "Only an estimate, which takes the binding energy for the barrier. Its prefactor of 1e15 per second is assumed, and could be off by two or three powers of ten. Each 0.1 eV of error in the energy is about another, and r²SCAN+rVV10 mostly binds too strongly, so the true rate is probably higher, and may lie outside the range. A reaction may come first.", "150 °C": {"r²SCAN+rVV10": -5, "range_over_the_functionals": [-5, 8]}, "300 °C": {"r²SCAN+rVV10": 0, "range_over_the_functionals": [0, 10]}}, "in_r²SCAN+rVV10": {"geometry": {"about": "A bond here is a distance within 0.4 Å of the sum of two covalent radii, or 0.3 Å with H.", "binding": "2 of its N are each bonded to 1 W of the surface.", "bonds_to_the_surface": {"adsorbate N (which had bonds to 2 H and 1 N) to surface W (which had 1 O among its neighbours)": {"ang": [2.29, 2.33], "bond_index_ICOBI": [0.33, 0.32]}}, "height_of_its_lowest_N_over_the_outermost_O_ang": 1.03, "its_most_changed_bonds_free_and_adsorbed_ang": {"N–N": [[1.434, 1.463]], "N–H": [[1.011, 1.022], [1.011, 1.02], [1.015, 1.021], [1.015, 1.018]]}, "largest_move_in_the_slab_but_for_H_ang": {"O": 0.14}, "shortest_distance_to_its_periodic_images_ang": 8.59}, "parts_of_the_energy_eV": {"straining_the_slab": 0.39, "straining_the_adsorbate": 0.35, "joining_the_two_in_those_shapes": -2.42}, "rVV10's_term_within_the_whole_eV": -0.34, "bader_charges_e": {"net_on_the_adsorbate's_atoms": 0.18, "at_its_closest_bonds_before_and_after": {"adsorbate N (which had bonds to 2 H and 1 N)": [-0.69, -0.77], "surface W (which had 1 O among its neighbours)": [0.38, 0.54]}}, "dipole_of_the_free_adsorbate_debye": 1.91, "work_function_clean_and_covered_eV": [5.13, 3.77], "d_band_centre_of_the_clean_site_from_the_fermi_level_eV": {"W": -0.18}, "vibrations": {"about": "Harmonic and unscaled. The slab is fixed. Modes against the surface are rough, and those under 100 cm⁻¹ aren't listed.", "free_per_cm": [3555, 3549, 3451, 3439, 1686, 1671, 1332, 1302, 1119, 990, 799, 427], "adsorbed_per_cm": [3493, 3472, 3381, 3369, 1611, 1591, 1380, 1178, 1143, 1109, 928, 601, 550, 397, 304, 215, 181, 150], "change_of_zero_point_energy_on_adsorption_eV": 0.11}, "other_relaxed_structures": [{"binding": "2 of its N are each bonded to 1 W of the surface.", "closest_bonds": ["adsorbate N (which had bonds to 2 H and 1 N) to surface W (which had 2 O among its neighbours), 2.27 Å", "adsorbate N (which had bonds to 2 H and 1 N) to surface W (which had 1 O among its neighbours), 2.27 Å"], "energy_from_the_same_zero_eV": -1.63}, {"binding": "1 of its N is bonded to 1 W of the surface.", "closest_bonds": ["adsorbate N (which had bonds to 2 H and 1 N) to surface W (which had 1 O among its neighbours), 2.27 Å"], "energy_from_the_same_zero_eV": -1.46}], "structure": {"about": "In Å, from the slab's nearest atom, with z along the outward normal.", "cell_ang": [[10.951, 0.0, 0.0], [-3.65, 10.325, 0.0], [0.0, 0.0, 25.0]], "adsorbate": ["N -1.38 -3.21 1.02", "N -1.56 -1.76 1.04", "H -0.63 -3.47 1.67", "H -2.24 -3.67 1.32", "H -0.70 -1.34 1.38", "H -2.33 -1.51 1.66"], "nearest_atoms_of_the_slab": ["O 0.00 0.00 0.00", "W -0.66 -3.56 -1.12", "W -1.59 -0.94 -1.14", "O 0.89 -2.63 0.03", "O -3.73 -5.24 -0.02", "W -3.32 -3.62 -1.25", "O -4.65 -2.68 -0.02", "W 1.30 -1.01 -1.19", "O 1.71 -5.25 0.00", "W -4.20 -1.02 -1.18", "W -2.35 -6.19 -1.18"]}}, "as_the_other_functionals_relaxed_it": {"rev-vdW-DF2": {"lattice_longer_by_percent": 0.3, "bond_from_its_N_to_W_ang": 2.29}, "vdW-DF2": {"lattice_longer_by_percent": 2.7, "bond_from_its_N_to_W_ang": 2.39}, "RPBE": {"lattice_longer_by_percent": 1.1, "bond_from_its_N_to_W_ang": 2.35}}, "orbital_levels_from_the_vacuum_eV": {"about": "An empty level within 1.2 eV of the vacuum is left out.", "r²SCAN+rVV10": {"free_adsorbate": {"highest_filled": -6.03}}}, "runs_below": "They are those on the slab with its adsorbate, and any that ran out of memory. The references' had like inputs, and are left out with their warnings. The first steps were stopped after six on purpose, which the DFT code can call a failure.", "run_times": ["relaxations with a learned potential, and not DFT (78 atoms): 15 s on one shared H100.", "search for poses with the learned potential PET-MAD-S 1.6.0 and D3 (78 atoms): 714 s on 16 vCPUs (AMD EPYC).", "r²SCAN+rVV10 first steps from several poses in the DFT code, 3 runs (78 atoms): 1,705 to 2,932 s each on 8 vCPUs (Intel Xeon).", "r²SCAN+rVV10 relaxation (78 atoms): 344 s on 8 vCPUs (AMD EPYC).", "r²SCAN+rVV10 forces at displaced structures, for vibrations, in the DFT code (78 atoms): 5,165 s on 8 vCPUs (AMD EPYC).", "run in the DFT code that needed more memory, 2 runs: 485 to 654 s each on 8 vCPUs (AMD EPYC, Intel Xeon).", "r²SCAN+rVV10 single point (78 atoms): 343 s on 16 vCPUs (AMD EPYC).", "r²SCAN+rVV10 single point, 2 runs (78 atoms): 411 to 871 s each on 8 vCPUs (AMD EPYC, Intel Xeon).", "rev-vdW-DF2 relaxation (78 atoms): 326 s on 8 vCPUs (Intel Xeon).", "rev-vdW-DF2 single point (78 atoms): 139 s on 8 vCPUs (Intel Xeon).", "vdW-DF2 relaxation (78 atoms): 848 s on 8 vCPUs (Intel Xeon).", "vdW-DF2 single point (78 atoms): 139 s on 8 vCPUs (Intel Xeon).", "RPBE relaxation (78 atoms): 655 s on 8 vCPUs (Intel Xeon).", "RPBE single point (78 atoms): 142 s on 8 vCPUs (Intel Xeon)."]}